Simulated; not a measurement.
{"formula": "NpCl5", "space_group": "I4/m", "property": "Bader charges", "method": {"name": "r²SCAN+rVV10, with Bader's analysis of the density", "program": "our DFT code", "known_error": "In our tests on over 100 crystals, our DFT code's and VASP's mean charges of an element differed by 0.01 e in the median, and by about 0.3 e at most, in perchlorates, where our DFT code's match a calculation with all the electrons."}, "notes": ["Sites are numbered by element in the order of the structure's list, and are given only where an element's atoms differ by 0.05 e or more.", "A Bader charge is not an oxidation state: in a salt it's usually smaller, and in an alloy it also counts how the atoms share the space.", "Our own script averages the atoms' charges, and gives any maximum of the density on a bond between two like atoms of a non-metal or metalloid to those atoms.", "The values leave out spin–orbit coupling.", "The remaining notes are on the crystal's structure and ground state.", "A partly filled 5f shell has several states in r²SCAN, and a calculation can end in one that is up to 0.1 eV per atom above the lowest, with another gap and another ranking of the magnetic orders.", "The ground state's moments on neptunium are the spins alone, without the orbital moments that spin–orbit coupling brings. The real moments on neptunium, and their order, may be quite different, or they may vanish.", "r²SCAN puts the filled 5f levels of neptunium too high and the empty ones too low, so the real gap may be much wider than r²SCAN's, as it was by 1.5 to 2 eV in our tests of three dioxides.", "r²SCAN+rVV10 can choose the wrong magnetic order, or give one to a crystal that really has none."], "caution": "The crystal's structure or ground state is in some doubt; see the notes after the results.", "values": {"mean_charges_e": {"Np": 2.37, "Cl": -0.47}, "charges_of_unlike_sites_e": {"Cl1": -0.61, "Cl2": -0.44}, "mean_basin_volumes_Å3": {"Np": 17.2, "Cl": 31.1}}, "structure": {"cell": {"a": 8.041, "c": 5.356}, "sites": [["Np", "2a", 0, 0, 0], ["Cl", "2b", 0, 0, 0.5], ["Cl", "8h", 0.0845, 0.2935, 0]], "relaxed_in": "r²SCAN+rVV10", "starting_structure": "a calculated one from the Alexandria database"}, "ground_state": {"method": "r²SCAN+rVV10", "program": "our DFT code", "energy_above_hull_meV_per_atom": 36, "magnetic_order": "antiferromagnetic"}, "notes_on_the_results": {"notes": ["The remaining notes are on the crystal's structure and ground state.", "In its magnetic order, a distortion strains the crystal by up to 0.2%, which is averaged out in the structure that is given."]}, "run_times": {"this_property": ["Our DFT code, r²SCAN+rVV10 single point with Bader charges (12 atoms, 120 k-points, spin-polarised): 2.0 min on 16 vCPUs (AMD EPYC)."]}}